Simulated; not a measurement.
{"series": "Binding of L, with a charge of −1, to give Ce(III) with 1 × L, at a net charge of +2", "what_changes": "the ligand L", "about": "These values are gathered from the members' own records, and the series may have further members that aren't given here. A pair of members is compared in the methods that have both. The methods disagree on it if two put it in opposite orders, each by more than any stated margin, and it's otherwise too close to tell if one is within that margin. Signs are counted likewise. A percentage is null where the mean size is within the margin. Agreement between methods doesn't show that they're right.", "quantities": [{"quantity": "log₁₀ K of binding, with 12 outer waters", "methods_and_checks": ["Single points in def2-TZVPD and SMD water, with any CCSD(T) in a local approximation (DLPNO) and near its basis limit, on B3LYP-D4's structures and vibrations of the lowest forms that a learned potential proposed, at 25 °C. Any CCSD(T) has ωB97M-V's outer waters. All methods share their arrangements, which scatter by about 6 kJ/mol a solute, so small differences between members may be chance. Against 553 binding constants that were measured, or follow from measured constants, ωB97M-V's values with 12 outer waters were 2.5 powers of ten off on average (50% of their mean size), with a mean error of +1.8. The other methods' average misses were: PBE0-D3(BJ) 3.3, r²SCAN-D4 2.9, CCSD(T) 2.5 (on 131). Between like-charged cases that differ only in the ion or the ligand, the 2741 changes were off by 67% of their measured mean size, and 92% of the 1754 of a power of ten or more had the right sign. Within one oxidation state, the 2708 changes were off by 67% of their measured mean size, and 92% of the 1736 of a power of ten or more had the right sign. The check of ωB97M-V, whose marks were 2 powers of ten, 50% and 85%, was missed."], "members": [{"member": "8-hydroxyquinolinate, as C₉H₆NO⁻", "note": "[Ce(H₂O)₈]³⁺ + C₉H₆NO⁻ ⇌ [Ce(C₉H₆NO)(H₂O)₆]²⁺ + 2 H₂O.", "ωB97M-V": 8.0, "PBE0-D3(BJ)": 9.5, "r²SCAN-D4": 7.6}, {"member": "L-alaninate, as C₃H₆NO₂⁻", "note": "[Ce(H₂O)₈]³⁺ + C₃H₆NO₂⁻ ⇌ [Ce(C₃H₆NO₂)(H₂O)₇]²⁺ + H₂O.", "ωB97M-V": 2.5, "PBE0-D3(BJ)": 1.8, "r²SCAN-D4": 1.9}, {"member": "L-histidinate, as C₆H₈N₃O₂⁻", "note": "[Ce(H₂O)₈]³⁺ + C₆H₈N₃O₂⁻ ⇌ [Ce(C₆H₈N₃O₂)(H₂O)₇]²⁺ + H₂O.", "ωB97M-V": 4.7, "PBE0-D3(BJ)": 4.4, "r²SCAN-D4": 4.5}, {"member": "L-lactate, as C₃H₅O₃⁻", "note": "[Ce(H₂O)₈]³⁺ + C₃H₅O₃⁻ ⇌ [Ce(C₃H₅O₃)(H₂O)₇]²⁺ + H₂O.", "ωB97M-V": 3.7, "PBE0-D3(BJ)": 2.2, "r²SCAN-D4": 3.1}, {"member": "L-prolinate, as C₅H₈NO₂⁻", "note": "[Ce(H₂O)₈]³⁺ + C₅H₈NO₂⁻ ⇌ [Ce(C₅H₈NO₂)(H₂O)₇]²⁺ + H₂O.", "ωB97M-V": 4.9, "PBE0-D3(BJ)": 3.3, "r²SCAN-D4": 4.1}, {"member": "L-serinate, as C₃H₆NO₃⁻", "note": "[Ce(H₂O)₈]³⁺ + C₃H₆NO₃⁻ ⇌ [Ce(C₃H₆NO₃)(H₂O)₆]²⁺ + 2 H₂O.", "ωB97M-V": 6.7, "PBE0-D3(BJ)": 7.1, "r²SCAN-D4": 7.1}, {"member": "acetate, as C₂H₃O₂⁻", "note": "[Ce(H₂O)₈]³⁺ + C₂H₃O₂⁻ ⇌ [Ce(C₂H₃O₂)(H₂O)₇]²⁺ + H₂O.", "ωB97M-V": 2.9, "PBE0-D3(BJ)": 1.6, "r²SCAN-D4": 3.0}, {"member": "acetohydroxamate, as C₂H₄NO₂⁻", "note": "[Ce(H₂O)₈]³⁺ + C₂H₄NO₂⁻ ⇌ [Ce(C₂H₄NO₂)(H₂O)₆]²⁺ + 2 H₂O.", "ωB97M-V": 6.9, "PBE0-D3(BJ)": 7.8, "r²SCAN-D4": 7.3}, {"member": "acetylacetonate, as C₅H₇O₂⁻", "note": "[Ce(H₂O)₈]³⁺ + C₅H₇O₂⁻ ⇌ [Ce(C₅H₇O₂)(H₂O)₆]²⁺ + 2 H₂O.", "ωB97M-V": 7.3, "PBE0-D3(BJ)": 8.1, "r²SCAN-D4": 8.5}, {"member": "benzoate, as C₇H₅O₂⁻", "note": "[Ce(H₂O)₈]³⁺ + C₇H₅O₂⁻ ⇌ [Ce(C₇H₅O₂)(H₂O)₇]²⁺ + H₂O.", "ωB97M-V": 5.8, "PBE0-D3(BJ)": 3.9, "r²SCAN-D4": 5.2}, {"member": "bicinate, as C₆H₁₂NO₄⁻", "note": "[Ce(H₂O)₈]³⁺ + C₆H₁₂NO₄⁻ ⇌ [Ce(C₆H₁₂NO₄)(H₂O)₄]²⁺ + 4 H₂O.", "ωB97M-V": 8.4, "PBE0-D3(BJ)": 10.4, "r²SCAN-D4": 8.6}, {"member": "bromide, as Br⁻", "note": "[Ce(H₂O)₈]³⁺ + Br⁻ ⇌ [CeBr(H₂O)₈]²⁺.", "ωB97M-V": -3.3, "PBE0-D3(BJ)": -4.7, "r²SCAN-D4": -3.7}, {"member": "chloride, as Cl⁻", "note": "[Ce(H₂O)₈]³⁺ + Cl⁻ ⇌ [CeCl(H₂O)₇]²⁺ + H₂O.", "ωB97M-V": -1.5, "PBE0-D3(BJ)": -2.3, "r²SCAN-D4": -2.3}, {"member": "fluoride, as F⁻", "note": "[Ce(H₂O)₈]³⁺ + F⁻ ⇌ [CeF(H₂O)₇]²⁺ + H₂O. Its record lists a doubt.", "ωB97M-V": 3.2, "PBE0-D3(BJ)": 3.0, "r²SCAN-D4": 3.8}, {"member": "formate, as CHO₂⁻", "note": "[Ce(H₂O)₈]³⁺ + CHO₂⁻ ⇌ [Ce(CHO₂)(H₂O)₇]²⁺ + H₂O.", "ωB97M-V": 2.3, "PBE0-D3(BJ)": 2.1, "r²SCAN-D4": 2.4}, {"member": "glycinate, as C₂H₄NO₂⁻", "note": "[Ce(H₂O)₈]³⁺ + C₂H₄NO₂⁻ ⇌ [Ce(C₂H₄NO₂)(H₂O)₇]²⁺ + H₂O.", "ωB97M-V": 5.9, "PBE0-D3(BJ)": 3.9, "r²SCAN-D4": 5.7}, {"member": "glycolate, as C₂H₃O₃⁻", "note": "[Ce(H₂O)₈]³⁺ + C₂H₃O₃⁻ ⇌ [Ce(C₂H₃O₃)(H₂O)₇]²⁺ + H₂O.", "ωB97M-V": 2.7, "PBE0-D3(BJ)": 3.1, "r²SCAN-D4": 3.1}, {"member": "hexafluoroacetylacetonate, as C₅HF₆O₂⁻", "note": "[Ce(H₂O)₈]³⁺ + C₅HF₆O₂⁻ ⇌ [Ce(C₅HF₆O₂)(H₂O)₆]²⁺ + 2 H₂O.", "ωB97M-V": 6.5, "PBE0-D3(BJ)": 8.4, "r²SCAN-D4": 7.8}, {"member": "hypophosphite, as H₂PO₂⁻", "note": "[Ce(H₂O)₈]³⁺ + H₂PO₂⁻ ⇌ [Ce(H₂PO₂)(H₂O)₇]²⁺ + H₂O.", "ωB97M-V": 3.3, "PBE0-D3(BJ)": 4.1, "r²SCAN-D4": 3.8}, {"member": "maltolate, as C₆H₅O₃⁻", "note": "[Ce(H₂O)₈]³⁺ + C₆H₅O₃⁻ ⇌ [Ce(C₆H₅O₃)(H₂O)₆]²⁺ + 2 H₂O.", "ωB97M-V": 9.4, "PBE0-D3(BJ)": 10.6, "r²SCAN-D4": 9.8}, {"member": "methanesulfonate, as CH₃O₃S⁻", "note": "[Ce(H₂O)₈]³⁺ + CH₃O₃S⁻ ⇌ [Ce(CH₃O₃S)(H₂O)₈]²⁺.", "ωB97M-V": 3.8, "PBE0-D3(BJ)": 1.1, "r²SCAN-D4": 2.9}, {"member": "nitrate, as NO₃⁻", "note": "[Ce(H₂O)₈]³⁺ + NO₃⁻ ⇌ [Ce(NO₃)(H₂O)₇]²⁺ + H₂O.", "ωB97M-V": 4.7, "PBE0-D3(BJ)": 3.8, "r²SCAN-D4": 5.0}, {"member": "nitrite, as NO₂⁻", "note": "[Ce(H₂O)₈]³⁺ + NO₂⁻ ⇌ [Ce(NO₂)(H₂O)₇]²⁺ + H₂O.", "ωB97M-V": 4.4, "PBE0-D3(BJ)": 3.7, "r²SCAN-D4": 4.8}, {"member": "peroxide, as HO₂⁻", "note": "[Ce(H₂O)₈]³⁺ + HO₂⁻ ⇌ [Ce(HO₂)(H₂O)₆]²⁺ + 2 H₂O.", "ωB97M-V": 5.6, "PBE0-D3(BJ)": 5.8, "r²SCAN-D4": 5.8}, {"member": "phosphate, as H₂PO₄⁻", "note": "[Ce(H₂O)₈]³⁺ + H₂PO₄⁻ ⇌ [Ce(H₂PO₄)(H₂O)₇]²⁺ + H₂O.", "ωB97M-V": 1.8, "PBE0-D3(BJ)": 2.3, "r²SCAN-D4": 1.0}, {"member": "picolinate, as C₆H₄NO₂⁻", "note": "[Ce(H₂O)₈]³⁺ + C₆H₄NO₂⁻ ⇌ [Ce(C₆H₄NO₂)(H₂O)₇]²⁺ + H₂O.", "ωB97M-V": 7.1, "PBE0-D3(BJ)": 5.1, "r²SCAN-D4": 5.9}, {"member": "silicate, as H₃SiO₄⁻", "note": "[Ce(H₂O)₈]³⁺ + H₃SiO₄⁻ ⇌ [Ce(H₃SiO₄)(H₂O)₇]²⁺ + H₂O.", "ωB97M-V": 5.0, "PBE0-D3(BJ)": 5.1, "r²SCAN-D4": 4.5}, {"member": "sulfamate, as H₂NSO₃⁻", "note": "[Ce(H₂O)₈]³⁺ + H₂NSO₃⁻ ⇌ [Ce(H₂NSO₃)(H₂O)₈]²⁺.", "ωB97M-V": 4.0, "PBE0-D3(BJ)": 1.8, "r²SCAN-D4": 3.1}, {"member": "thiocyanate, as NCS⁻", "note": "[Ce(H₂O)₈]³⁺ + NCS⁻ ⇌ [Ce(NCS)(H₂O)₇]²⁺ + H₂O.", "ωB97M-V": 1.4, "PBE0-D3(BJ)": 2.0, "r²SCAN-D4": 1.5}, {"member": "trifluoroacetate, as C₂F₃O₂⁻", "note": "[Ce(H₂O)₈]³⁺ + C₂F₃O₂⁻ ⇌ [Ce(C₂F₃O₂)(H₂O)₈]²⁺.", "ωB97M-V": 4.7, "PBE0-D3(BJ)": 2.8, "r²SCAN-D4": 4.0}, {"member": "β-alaninate, as C₃H₆NO₂⁻", "note": "[Ce(H₂O)₈]³⁺ + C₃H₆NO₂⁻ ⇌ [Ce(C₃H₆NO₂)(H₂O)₆]²⁺ + 2 H₂O.", "ωB97M-V": 2.9, "PBE0-D3(BJ)": 4.7, "r²SCAN-D4": 4.1}], "agreement": {"margin": 0.5, "all methods": {"on_each_member's_sign": {"agree": 31, "disagree": 0}, "on_each_pair's_order": {"agree": 346, "disagree": 27, "too_close_to_tell": 92}}, "PBE0-D3(BJ) against ωB97M-V": {"on_each_member's_sign": {"agree": 31, "disagree": 0}, "on_each_pair's_order": {"agree": 354, "disagree": 26, "too_close_to_tell": 85}, "mean_difference": -0.297, "mean_absolute_difference_as_percent_of_the_mean_size": 24.4, "mean_absolute_difference_in_changes_between_members_as_percent_of_their_mean_size": 51.6}, "r²SCAN-D4 against ωB97M-V": {"on_each_member's_sign": {"agree": 31, "disagree": 0}, "on_each_pair's_order": {"agree": 384, "disagree": 8, "too_close_to_tell": 73}, "mean_difference": -0.0581, "mean_absolute_difference_as_percent_of_the_mean_size": 12.0, "mean_absolute_difference_in_changes_between_members_as_percent_of_their_mean_size": 25.3}}}, {"quantity": "log₁₀ K of binding, with no outer waters", "methods_and_checks": ["Single points in def2-TZVPD and SMD water, with any CCSD(T) in a local approximation (DLPNO) and near its basis limit, on B3LYP-D4's structures and vibrations of the lowest forms that a learned potential proposed, at 25 °C. Each species' form was chosen by ωB97M-V, allowing for outer waters, and so needn't be its lowest without them, or in another method. Against 553 binding constants that were measured, or follow from measured constants, ωB97M-V's values with no outer waters were 9.3 powers of ten off on average (185% of their mean size), with a mean error of +9.3. The other methods' average misses were: PBE0-D3(BJ) 10.0, r²SCAN-D4 10.1, LC-ωPBE-D3(BJ) 10.4, CCSD(T) 9.1 (on 188). Between like-charged cases that differ only in the ion or the ligand, the 2741 changes were off by 121% of their measured mean size, and 93% of the 1754 of a power of ten or more had the right sign. Within one oxidation state, the 2708 changes were off by 120% of their measured mean size, and 93% of the 1736 of a power of ten or more had the right sign. The check of ωB97M-V, whose marks were 2 powers of ten, 50% and 85%, was missed."], "members": [{"member": "8-hydroxyquinolinate, as C₉H₆NO⁻", "note": "[Ce(H₂O)₈]³⁺ + C₉H₆NO⁻ ⇌ [Ce(C₉H₆NO)(H₂O)₆]²⁺ + 2 H₂O.", "ωB97M-V": 13.8, "PBE0-D3(BJ)": 14.5, "r²SCAN-D4": 13.6, "LC-ωPBE-D3(BJ)": 15.2}, {"member": "L-alaninate, as C₃H₆NO₂⁻", "note": "[Ce(H₂O)₈]³⁺ + C₃H₆NO₂⁻ ⇌ [Ce(C₃H₆NO₂)(H₂O)₇]²⁺ + H₂O.", "ωB97M-V": 9.8, "PBE0-D3(BJ)": 10.0, "r²SCAN-D4": 10.1, "LC-ωPBE-D3(BJ)": 10.2}, {"member": "L-histidinate, as C₆H₈N₃O₂⁻", "note": "[Ce(H₂O)₈]³⁺ + C₆H₈N₃O₂⁻ ⇌ [Ce(C₆H₈N₃O₂)(H₂O)₇]²⁺ + H₂O.", "ωB97M-V": 9.8, "PBE0-D3(BJ)": 10.5, "r²SCAN-D4": 11.1, "LC-ωPBE-D3(BJ)": 10.5}, {"member": "L-lactate, as C₃H₅O₃⁻", "note": "[Ce(H₂O)₈]³⁺ + C₃H₅O₃⁻ ⇌ [Ce(C₃H₅O₃)(H₂O)₇]²⁺ + H₂O.", "ωB97M-V": 7.0, "PBE0-D3(BJ)": 6.1, "r²SCAN-D4": 7.1, "LC-ωPBE-D3(BJ)": 6.3}, {"member": "L-prolinate, as C₅H₈NO₂⁻", "note": "[Ce(H₂O)₈]³⁺ + C₅H₈NO₂⁻ ⇌ [Ce(C₅H₈NO₂)(H₂O)₇]²⁺ + H₂O.", "ωB97M-V": 8.0, "PBE0-D3(BJ)": 8.0, "r²SCAN-D4": 8.1, "LC-ωPBE-D3(BJ)": 8.3}, {"member": "L-serinate, as C₃H₆NO₃⁻", "note": "[Ce(H₂O)₈]³⁺ + C₃H₆NO₃⁻ ⇌ [Ce(C₃H₆NO₃)(H₂O)₆]²⁺ + 2 H₂O.", "ωB97M-V": 11.1, "PBE0-D3(BJ)": 10.8, "r²SCAN-D4": 11.2, "LC-ωPBE-D3(BJ)": 11.5}, {"member": "acetate, as C₂H₃O₂⁻", "note": "[Ce(H₂O)₈]³⁺ + C₂H₃O₂⁻ ⇌ [Ce(C₂H₃O₂)(H₂O)₇]²⁺ + H₂O.", "ωB97M-V": 7.8, "PBE0-D3(BJ)": 6.9, "r²SCAN-D4": 8.2, "LC-ωPBE-D3(BJ)": 6.9}, {"member": "acetohydroxamate, as C₂H₄NO₂⁻", "note": "[Ce(H₂O)₈]³⁺ + C₂H₄NO₂⁻ ⇌ [Ce(C₂H₄NO₂)(H₂O)₆]²⁺ + 2 H₂O.", "ωB97M-V": 15.4, "PBE0-D3(BJ)": 15.4, "r²SCAN-D4": 16.3, "LC-ωPBE-D3(BJ)": 15.6}, {"member": "acetylacetonate, as C₅H₇O₂⁻", "note": "[Ce(H₂O)₈]³⁺ + C₅H₇O₂⁻ ⇌ [Ce(C₅H₇O₂)(H₂O)₇]²⁺ + H₂O.", "ωB97M-V": 14.3, "PBE0-D3(BJ)": 13.6, "r²SCAN-D4": 14.9, "LC-ωPBE-D3(BJ)": 13.6}, {"member": "benzoate, as C₇H₅O₂⁻", "note": "[Ce(H₂O)₈]³⁺ + C₇H₅O₂⁻ ⇌ [Ce(C₇H₅O₂)(H₂O)₇]²⁺ + H₂O.", "ωB97M-V": 6.8, "PBE0-D3(BJ)": 6.0, "r²SCAN-D4": 7.7, "LC-ωPBE-D3(BJ)": 5.9}, {"member": "bicinate, as C₆H₁₂NO₄⁻", "note": "[Ce(H₂O)₈]³⁺ + C₆H₁₂NO₄⁻ ⇌ [Ce(C₆H₁₂NO₄)(H₂O)₄]²⁺ + 4 H₂O.", "ωB97M-V": 13.4, "PBE0-D3(BJ)": 13.6, "r²SCAN-D4": 12.6, "LC-ωPBE-D3(BJ)": 15.3}, {"member": "bromide, as Br⁻", "note": "[Ce(H₂O)₈]³⁺ + Br⁻ ⇌ [CeBr(H₂O)₈]²⁺.", "ωB97M-V": 3.1, "PBE0-D3(BJ)": 2.7, "r²SCAN-D4": 3.9, "LC-ωPBE-D3(BJ)": 2.4}, {"member": "chloride, as Cl⁻", "note": "[Ce(H₂O)₈]³⁺ + Cl⁻ ⇌ [CeCl(H₂O)₇]²⁺ + H₂O.", "ωB97M-V": 5.7, "PBE0-D3(BJ)": 6.2, "r²SCAN-D4": 6.7, "LC-ωPBE-D3(BJ)": 6.0}, {"member": "fluoride, as F⁻", "note": "[Ce(H₂O)₈]³⁺ + F⁻ ⇌ [CeF(H₂O)₇]²⁺ + H₂O. Its record lists a doubt.", "ωB97M-V": 18.2, "PBE0-D3(BJ)": 18.5, "r²SCAN-D4": 20.3, "LC-ωPBE-D3(BJ)": 17.7}, {"member": "formate, as CHO₂⁻", "note": "[Ce(H₂O)₈]³⁺ + CHO₂⁻ ⇌ [Ce(CHO₂)(H₂O)₇]²⁺ + H₂O.", "ωB97M-V": 5.9, "PBE0-D3(BJ)": 6.1, "r²SCAN-D4": 6.8, "LC-ωPBE-D3(BJ)": 5.6}, {"member": "glycinate, as C₂H₄NO₂⁻", "note": "[Ce(H₂O)₈]³⁺ + C₂H₄NO₂⁻ ⇌ [Ce(C₂H₄NO₂)(H₂O)₇]²⁺ + H₂O.", "ωB97M-V": 8.0, "PBE0-D3(BJ)": 7.1, "r²SCAN-D4": 8.7, "LC-ωPBE-D3(BJ)": 7.2}, {"member": "glycolate, as C₂H₃O₃⁻", "note": "[Ce(H₂O)₈]³⁺ + C₂H₃O₃⁻ ⇌ [Ce(C₂H₃O₃)(H₂O)₇]²⁺ + H₂O.", "ωB97M-V": 5.2, "PBE0-D3(BJ)": 5.3, "r²SCAN-D4": 6.0, "LC-ωPBE-D3(BJ)": 4.7}, {"member": "hexafluoroacetylacetonate, as C₅HF₆O₂⁻", "note": "[Ce(H₂O)₈]³⁺ + C₅HF₆O₂⁻ ⇌ [Ce(C₅HF₆O₂)(H₂O)₆]²⁺ + 2 H₂O.", "ωB97M-V": 6.1, "PBE0-D3(BJ)": 6.2, "r²SCAN-D4": 6.8, "LC-ωPBE-D3(BJ)": 6.4}, {"member": "hypophosphite, as H₂PO₂⁻", "note": "[Ce(H₂O)₈]³⁺ + H₂PO₂⁻ ⇌ [Ce(H₂PO₂)(H₂O)₇]²⁺ + H₂O.", "ωB97M-V": 7.1, "PBE0-D3(BJ)": 7.5, "r²SCAN-D4": 7.6, "LC-ωPBE-D3(BJ)": 7.2}, {"member": "maltolate, as C₆H₅O₃⁻", "note": "[Ce(H₂O)₈]³⁺ + C₆H₅O₃⁻ ⇌ [Ce(C₆H₅O₃)(H₂O)₆]²⁺ + 2 H₂O.", "ωB97M-V": 15.1, "PBE0-D3(BJ)": 15.1, "r²SCAN-D4": 15.1, "LC-ωPBE-D3(BJ)": 15.5}, {"member": "methanesulfonate, as CH₃O₃S⁻", "note": "[Ce(H₂O)₈]³⁺ + CH₃O₃S⁻ ⇌ [Ce(CH₃O₃S)(H₂O)₈]²⁺.", "ωB97M-V": 1.7, "PBE0-D3(BJ)": 1.1, "r²SCAN-D4": 2.3, "LC-ωPBE-D3(BJ)": 0.7}, {"member": "nitrate, as NO₃⁻", "note": "[Ce(H₂O)₈]³⁺ + NO₃⁻ ⇌ [Ce(NO₃)(H₂O)₇]²⁺ + H₂O.", "ωB97M-V": 3.3, "PBE0-D3(BJ)": 2.3, "r²SCAN-D4": 4.0, "LC-ωPBE-D3(BJ)": 2.2}, {"member": "nitrite, as NO₂⁻", "note": "[Ce(H₂O)₈]³⁺ + NO₂⁻ ⇌ [Ce(NO₂)(H₂O)₇]²⁺ + H₂O.", "ωB97M-V": 6.2, "PBE0-D3(BJ)": 5.1, "r²SCAN-D4": 6.6, "LC-ωPBE-D3(BJ)": 5.1}, {"member": "peroxide, as HO₂⁻", "note": "[Ce(H₂O)₈]³⁺ + HO₂⁻ ⇌ [Ce(HO₂)(H₂O)₆]²⁺ + 2 H₂O.", "ωB97M-V": 13.5, "PBE0-D3(BJ)": 14.6, "r²SCAN-D4": 16.1, "LC-ωPBE-D3(BJ)": 14.0}, {"member": "phosphate, as H₂PO₄⁻", "note": "[Ce(H₂O)₈]³⁺ + H₂PO₄⁻ ⇌ [Ce(H₂PO₄)(H₂O)₇]²⁺ + H₂O.", "ωB97M-V": 4.9, "PBE0-D3(BJ)": 5.6, "r²SCAN-D4": 5.0, "LC-ωPBE-D3(BJ)": 5.1}, {"member": "picolinate, as C₆H₄NO₂⁻", "note": "[Ce(H₂O)₈]³⁺ + C₆H₄NO₂⁻ ⇌ [Ce(C₆H₄NO₂)(H₂O)₇]²⁺ + H₂O.", "ωB97M-V": 8.4, "PBE0-D3(BJ)": 8.1, "r²SCAN-D4": 8.8, "LC-ωPBE-D3(BJ)": 8.3}, {"member": "silicate, as H₃SiO₄⁻", "note": "[Ce(H₂O)₈]³⁺ + H₃SiO₄⁻ ⇌ [Ce(H₃SiO₄)(H₂O)₇]²⁺ + H₂O.", "ωB97M-V": 11.4, "PBE0-D3(BJ)": 12.3, "r²SCAN-D4": 12.7, "LC-ωPBE-D3(BJ)": 11.7}, {"member": "sulfamate, as H₂NSO₃⁻", "note": "[Ce(H₂O)₈]³⁺ + H₂NSO₃⁻ ⇌ [Ce(H₂NSO₃)(H₂O)₈]²⁺.", "ωB97M-V": 1.6, "PBE0-D3(BJ)": 1.5, "r²SCAN-D4": 2.6, "LC-ωPBE-D3(BJ)": 0.8}, {"member": "thiocyanate, as NCS⁻", "note": "[Ce(H₂O)₈]³⁺ + NCS⁻ ⇌ [Ce(NCS)(H₂O)₇]²⁺ + H₂O.", "ωB97M-V": 3.2, "PBE0-D3(BJ)": 4.2, "r²SCAN-D4": 4.5, "LC-ωPBE-D3(BJ)": 3.6}, {"member": "trifluoroacetate, as C₂F₃O₂⁻", "note": "[Ce(H₂O)₈]³⁺ + C₂F₃O₂⁻ ⇌ [Ce(C₂F₃O₂)(H₂O)₈]²⁺.", "ωB97M-V": 2.3, "PBE0-D3(BJ)": 1.3, "r²SCAN-D4": 3.5, "LC-ωPBE-D3(BJ)": 0.5}, {"member": "β-alaninate, as C₃H₆NO₂⁻", "note": "[Ce(H₂O)₈]³⁺ + C₃H₆NO₂⁻ ⇌ [Ce(C₃H₆NO₂)(H₂O)₆]²⁺ + 2 H₂O.", "ωB97M-V": 9.6, "PBE0-D3(BJ)": 10.5, "r²SCAN-D4": 10.7, "LC-ωPBE-D3(BJ)": 10.3}], "agreement": {"margin": 0.5, "all methods": {"on_each_member's_sign": {"agree": 30, "disagree": 0, "too_close_to_tell": 1}, "on_each_pair's_order": {"agree": 401, "disagree": 8, "too_close_to_tell": 56}}, "PBE0-D3(BJ) against ωB97M-V": {"on_each_member's_sign": {"agree": 31, "disagree": 0}, "on_each_pair's_order": {"agree": 415, "disagree": 2, "too_close_to_tell": 48}, "mean_difference": -0.0323, "mean_absolute_difference_as_percent_of_the_mean_size": 6.6, "mean_absolute_difference_in_changes_between_members_as_percent_of_their_mean_size": 15.2}, "r²SCAN-D4 against ωB97M-V": {"on_each_member's_sign": {"agree": 31, "disagree": 0}, "on_each_pair's_order": {"agree": 419, "disagree": 2, "too_close_to_tell": 44}, "mean_difference": 0.706, "mean_absolute_difference_as_percent_of_the_mean_size": 9.3, "mean_absolute_difference_in_changes_between_members_as_percent_of_their_mean_size": 13.9}, "LC-ωPBE-D3(BJ) against ωB97M-V": {"on_each_member's_sign": {"agree": 30, "disagree": 0, "too_close_to_tell": 1}, "on_each_pair's_order": {"agree": 417, "disagree": 1, "too_close_to_tell": 47}, "mean_difference": -0.11, "mean_absolute_difference_as_percent_of_the_mean_size": 7.9, "mean_absolute_difference_in_changes_between_members_as_percent_of_their_mean_size": 17.6}}}, {"quantity": "the product's shortest bond from the centre to that ligand, in Å", "methods_and_checks": ["B3LYP-D4 in C-PCM water, with no outer waters. Each species' form was chosen by ωB97M-V, allowing for outer waters, and so needn't be its lowest without them, or in another method."], "members": [{"member": "8-hydroxyquinolinate, as C₉H₆NO⁻", "note": "In [Ce(C₉H₆NO)(H₂O)₆]²⁺.", "B3LYP-D4": 2.32}, {"member": "L-alaninate, as C₃H₆NO₂⁻", "note": "In [Ce(C₃H₆NO₂)(H₂O)₇]²⁺.", "B3LYP-D4": 2.436}, {"member": "L-histidinate, as C₆H₈N₃O₂⁻", "note": "In [Ce(C₆H₈N₃O₂)(H₂O)₇]²⁺.", "B3LYP-D4": 2.461}, {"member": "L-lactate, as C₃H₅O₃⁻", "note": "In [Ce(C₃H₅O₃)(H₂O)₇]²⁺.", "B3LYP-D4": 2.449}, {"member": "L-prolinate, as C₅H₈NO₂⁻", "note": "In [Ce(C₅H₈NO₂)(H₂O)₇]²⁺.", "B3LYP-D4": 2.436}, {"member": "L-serinate, as C₃H₆NO₃⁻", "note": "In [Ce(C₃H₆NO₃)(H₂O)₆]²⁺.", "B3LYP-D4": 2.463}, {"member": "acetate, as C₂H₃O₂⁻", "note": "In [Ce(C₂H₃O₂)(H₂O)₇]²⁺.", "B3LYP-D4": 2.533}, {"member": "acetohydroxamate, as C₂H₄NO₂⁻", "note": "In [Ce(C₂H₄NO₂)(H₂O)₆]²⁺.", "B3LYP-D4": 2.395}, {"member": "acetylacetonate, as C₅H₇O₂⁻", "note": "In [Ce(C₅H₇O₂)(H₂O)₇]²⁺.", "B3LYP-D4": 2.409}, {"member": "benzoate, as C₇H₅O₂⁻", "note": "In [Ce(C₇H₅O₂)(H₂O)₇]²⁺.", "B3LYP-D4": 2.534}, {"member": "bicinate, as C₆H₁₂NO₄⁻", "note": "In [Ce(C₆H₁₂NO₄)(H₂O)₄]²⁺.", "B3LYP-D4": 2.372}, {"member": "bromide, as Br⁻", "note": "In [CeBr(H₂O)₈]²⁺.", "B3LYP-D4": 3.121}, {"member": "chloride, as Cl⁻", "note": "In [CeCl(H₂O)₇]²⁺.", "B3LYP-D4": 2.807}, {"member": "fluoride, as F⁻", "note": "In [CeF(H₂O)₇]²⁺.", "B3LYP-D4": 2.187}, {"member": "formate, as CHO₂⁻", "note": "In [Ce(CHO₂)(H₂O)₇]²⁺.", "B3LYP-D4": 2.433}, {"member": "glycinate, as C₂H₄NO₂⁻", "note": "In [Ce(C₂H₄NO₂)(H₂O)₇]²⁺.", "B3LYP-D4": 2.532}, {"member": "glycolate, as C₂H₃O₃⁻", "note": "In [Ce(C₂H₃O₃)(H₂O)₇]²⁺.", "B3LYP-D4": 2.448}, {"member": "hexafluoroacetylacetonate, as C₅HF₆O₂⁻", "note": "In [Ce(C₅HF₆O₂)(H₂O)₆]²⁺.", "B3LYP-D4": 2.471}, {"member": "hypophosphite, as H₂PO₂⁻", "note": "In [Ce(H₂PO₂)(H₂O)₇]²⁺.", "B3LYP-D4": 2.427}, {"member": "maltolate, as C₆H₅O₃⁻", "note": "In [Ce(C₆H₅O₃)(H₂O)₆]²⁺.", "B3LYP-D4": 2.355}, {"member": "methanesulfonate, as CH₃O₃S⁻", "note": "In [Ce(CH₃O₃S)(H₂O)₈]²⁺.", "B3LYP-D4": 2.572}, {"member": "nitrate, as NO₃⁻", "note": "In [Ce(NO₃)(H₂O)₇]²⁺.", "B3LYP-D4": 2.656}, {"member": "nitrite, as NO₂⁻", "note": "In [Ce(NO₂)(H₂O)₇]²⁺.", "B3LYP-D4": 2.648}, {"member": "peroxide, as HO₂⁻", "note": "In [Ce(HO₂)(H₂O)₆]²⁺.", "B3LYP-D4": 2.296}, {"member": "phosphate, as H₂PO₄⁻", "note": "In [Ce(H₂PO₄)(H₂O)₇]²⁺.", "B3LYP-D4": 2.389}, {"member": "picolinate, as C₆H₄NO₂⁻", "note": "In [Ce(C₆H₄NO₂)(H₂O)₇]²⁺.", "B3LYP-D4": 2.452}, {"member": "silicate, as H₃SiO₄⁻", "note": "In [Ce(H₃SiO₄)(H₂O)₇]²⁺.", "B3LYP-D4": 2.302}, {"member": "sulfamate, as H₂NSO₃⁻", "note": "In [Ce(H₂NSO₃)(H₂O)₈]²⁺.", "B3LYP-D4": 2.565}, {"member": "thiocyanate, as NCS⁻", "note": "In [Ce(NCS)(H₂O)₇]²⁺.", "B3LYP-D4": 2.502}, {"member": "trifluoroacetate, as C₂F₃O₂⁻", "note": "In [Ce(C₂F₃O₂)(H₂O)₈]²⁺.", "B3LYP-D4": 2.607}, {"member": "β-alaninate, as C₃H₆NO₂⁻", "note": "In [Ce(C₃H₆NO₂)(H₂O)₆]²⁺.", "B3LYP-D4": 2.535}]}]}